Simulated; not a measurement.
{"what": "Decomposition of cyclo[C(CH3)CH2CH2CH2CH] in the gas", "formula": "C6H10", "abbreviations": {"MeCpH": "1-methylcyclopentadiene, C6H8"}, "about": "The first step by which one uncharged molecule falls into two, in the gas, which competes with atomic layer deposition. Routes of several steps, chains of radicals, reactions between molecules and those on surfaces weren't searched, and any of them can be far faster. The molecule is a precursor, a co-reactant or a possible by-product of a cycle that deposits a conductor, and may never have been made. Formulas show which atoms are joined, and no multiple bonds.", "method": {"program": "The DFT code, in Gaussian basis sets, with all electrons and scalar relativity (X2C), but for the values that are marked as in plane waves.", "search": "The learned potential OrbMol-v2 searched each species' shapes, conformers and spins. It also ranked the breaking of every bond outside a ring, and the usual eliminations, in which an atom or group moves through a ring of up to six to another that then leaves. It sought the saddles of up to six with low products. DFT followed the loss of each ligand from a metal, and what the potential found likeliest of the rest. Retro-ene steps, those that break two bonds of a ring, and most within one alkyl group weren't searched.", "structures": "The lowest few forms of each low spin, and the saddles, were relaxed in PBE0-D3(BJ), which also gave the harmonic vibrations. That used x2c-TZVPPall on C and H, and the energies' basis on other atoms.", "energies": "Single points on those structures, each with a search for lower electronic states, in x2c-TZVPPall (quadruple zeta from K on) with added diffuse functions, and with no counterpoise correction. Open shells are unrestricted, and so is a singlet where that lowers it. Each species has the spin that is lowest in ωB97M-V, which is the main method, and a saddle has the molecule's. ωB97M(2) is a double hybrid, which can fail badly for a partly filled d shell.", "CCSD(T)": "On restricted Hartree–Fock orbitals, in x2c-TZVPPall, plus MP2's change on going to x2c-QZVPPall with added diffuse functions. Hf to Hg instead have cc-pwCVTZ-PP and cc-pwCVQZ-PP, with core potentials. The valence is correlated, with any shells just under it. It isn't extrapolated to a complete basis.", "plane_waves": "Four functionals that are used on metals' surfaces are shown for comparison, and enter no rate. They are PAW single points on the same structures and spins, with 10 Å or more between periodic images, and cutoffs centred on 510 or 570 eV. RPBE has no dispersion, and optB88-vdW is close kin to rev-vdW-DF2, so their agreement shows little.", "thermal_terms": "An ideal gas of rigid rotors with unscaled harmonic vibrations, in one conformer. The entropy of modes under about 100 cm⁻¹ is damped by Grimme's formula. All the methods share these terms, and the spin–orbit shift.", "charges_and_bond_orders": "Intrinsic charges come from the DFT code's own form of intrinsic atomic orbitals, and bond orders are Wiberg–Mayer indices in similar orbitals.", "rates": "A channel with a saddle has transition-state theory's rate, with no tunnelling. One without is a rough ceiling, as no path was calculated: the equilibrium constant, times the rate at which its products would rejoin at every collision of hard spheres 5 Å across. That ceiling and kT/h cap every channel. A barrier to rejoining, a change of spin or the need to line up can make the real rate lower by powers of ten. Each is then slowed to 100 Pa of N2 by Lindemann and Hinshelwood's formula, with strong collisions and harmonic states. They're forward rates alone, and an error of 10 kJ/mol changes one 8-fold at 300 °C. The shared entropies' error can be tenfold too, and isn't in the spread."}, "check_against_measurements": "A check on 9 measured activation energies (of β-hydride elimination from alkyls of B, Al and Ga, and of the decay of SiH4, Si2H6 and GeH4) missed its marks, as only 5 gave a saddle in PBE0. With ωB97M-V added for such saddles, 9 of the same cases give one, and ωB97M-V is off by a mean of 10 kJ/mol (6.3%), and most on Si2H6, whose saddle lies under its products. Its changes between like molecules are 83% off, and too few are clear for a verdict. On 36 measured main-group bond enthalpies (nearly all to H, halogens or alkyls, and none of them to Ga or In), ωB97M-V is off by a mean of 10 kJ/mol (3.1%), and passes the marks that were set beforehand. Those had too few cases like this molecule's fastest channel to check it. Against 5 measured rates of silanes' and aluminium alkyls' eliminations at high pressure, the rates were off by a mean factor of 18.1 in ωB97M-V, 19.8 in PBE0-D3(BJ) and 86.0 in r²SCAN-D4. As free-energy barriers, in ωB97M-V, 8 differences between them of over 0.2 eV (0.68 on average) were 29% off, and 100% had the right sign. So ωB97M-V missed our pass mark (tenfold, with differences under 50% off and 85% right in sign). No transition metal's rate was checked, nor the slowing at low pressure.", "searched": {"starts_of_the_molecule": 16, "channels_ranked_by_the_learned_potential": 10, "saddles_sought": 3, "saddles_that_it_found": 2}, "doubts": ["A molecule with a ring or a multiple bond often falls apart fastest by a shift of hydrogen, a retro-ene step or its ring's opening, which the total lacks.", "Some of these results are doubtful; see the notes after them."], "channels": [{"reaction": "cyclo[C(CH3)CH2CH2CH2CH] → cyclo[C(CH3)CHCH2CHCH] + H2", "how": "H moves from C to H through a ring of 5 atoms, and the bond between that H and C breaks", "products_less_the_molecule": {"enthalpy_at_298_K_kJ_per_mol": {"ωB97M-V": 106.2, "PBE0-D3(BJ)": 114.2, "r²SCAN-D4": 100.5, "ωB97M(2)": 106.5, "CCSD(T)": 102.3}, "agreement": "They agree on its sign, and span 14 kJ/mol, or 13% of ωB97M-V's.", "the_same_in_plane_waves": {"rev-vdW-DF2": 87.5, "r²SCAN+rVV10": 101.6, "optB88-vdW": 85.6, "RPBE": 80.7}, "PBE0-D3(BJ)_entropy_at_298_K_and_1_bar_J_per_mol_K": 116}, "saddle": {"notes": "It's the lowest of 16 tries with the learned potential, refined in PBE0-D3(BJ). Only the potential's own saddle, which lies close by, was followed downhill to both sides.", "over_the_molecule": {"enthalpy_at_298_K_kJ_per_mol": {"ωB97M-V": 248.5, "PBE0-D3(BJ)": 233.8, "r²SCAN-D4": 220.2, "ωB97M(2)": 249.1, "CCSD(T)": 247.8}, "agreement": "They agree on its sign, and span 29 kJ/mol, or 12% of ωB97M-V's.", "the_same_in_plane_waves": {"rev-vdW-DF2": 208.2, "r²SCAN+rVV10": 221.1, "optB88-vdW": 214.5, "RPBE": 218.2}, "PBE0-D3(BJ)_entropy_at_298_K_and_1_bar_J_per_mol_K": -6}, "in_PBE0-D3(BJ)": {"imaginary_wavenumber_cm⁻¹": 1339, "breaking": [{"bond": "C–H", "length_Å": 1.573, "PBE0_order": 0.37}, {"bond": "C–H", "length_Å": 1.581, "PBE0_order": 0.37}], "forming": [{"bond": "H–H", "length_Å": 0.96, "PBE0_order": 0.51}], "atoms_Å": "C 0.000 0.000 0.000; H 1.072 0.141 0.150; H -0.225 0.205 -1.047; H -0.513 0.755 0.602; C -0.436 -1.373 0.384; C -1.308 -2.184 -0.333; H -1.781 -1.909 -1.267; C -1.654 -3.290 0.455; H -2.336 -2.459 1.614; H -2.265 -4.115 0.110; C -0.551 -3.443 1.465; H 0.297 -3.961 0.997; H -0.834 -3.957 2.382; C -0.222 -1.987 1.632; H -1.721 -1.906 2.101; H 0.480 -1.616 2.369"}}, "forward_rate_at_300_°C": {"log10_per_s_in_100_Pa_of_N2": {"ωB97M-V": -10.0, "PBE0-D3(BJ)": -8.7, "r²SCAN-D4": -7.4, "ωB97M(2)": -10.1, "CCSD(T)": -9.9}, "in_ωB97M-V": {"at_high_pressure": {"log10_per_s": -10.0, "Arrhenius_energy_kJ_per_mol": 251, "log10_of_the_prefactor_per_s": 12.9}, "log10_of_the_share_of_10_Pa_of_this_reactant_that_this_step_alone_would_split_at_equilibrium": -0.1}}}, {"reaction": "cyclo[C(CH3)CH2CH2CH2CH] → cyclo[C(CH3)CH2CH2CHCH] + H", "how": "a covalent bond breaks", "products_less_the_molecule": {"enthalpy_at_298_K_kJ_per_mol": {"ωB97M-V": 349.4, "PBE0-D3(BJ)": 331.1, "r²SCAN-D4": 321.5, "ωB97M(2)": 354.3, "CCSD(T)": 352.8}, "agreement": "They agree on its sign, and span 33 kJ/mol, or 9% of ωB97M-V's.", "the_same_in_plane_waves": {"rev-vdW-DF2": 338.8, "r²SCAN+rVV10": 321.7, "optB88-vdW": 335.7, "RPBE": 316.5}, "PBE0-D3(BJ)_entropy_at_298_K_and_1_bar_J_per_mol_K": 118}, "ceiling_on_the_forward_rate_at_300_°C": {"log10_per_s_in_100_Pa_of_N2": {"ωB97M-V": -15.0, "PBE0-D3(BJ)": -13.3, "r²SCAN-D4": -12.5, "ωB97M(2)": -15.5, "CCSD(T)": -15.3}, "in_ωB97M-V": {"at_high_pressure": {"log10_per_s": -15.0, "Arrhenius_energy_kJ_per_mol": 351, "log10_of_the_prefactor_per_s": 17.0}, "log10_of_the_share_of_10_Pa_of_this_reactant_that_this_step_alone_would_split_at_equilibrium": -10.8}}}, {"reaction": "cyclo[C(CH3)CH2CH2CH2CH] → cyclo[C(CH3)CHCH2CH2CH] + H", "how": "a covalent bond breaks", "products_less_the_molecule": {"enthalpy_at_298_K_kJ_per_mol": {"ωB97M-V": 354.3, "PBE0-D3(BJ)": 336.7, "r²SCAN-D4": 327.8, "ωB97M(2)": 358.7, "CCSD(T)": 357.0}, "agreement": "They agree on its sign, and span 31 kJ/mol, or 9% of ωB97M-V's.", "the_same_in_plane_waves": {"rev-vdW-DF2": 345.2, "r²SCAN+rVV10": 328.0, "optB88-vdW": 342.0, "RPBE": 322.6}, "PBE0-D3(BJ)_entropy_at_298_K_and_1_bar_J_per_mol_K": 120}, "ceiling_on_the_forward_rate_at_300_°C": {"log10_per_s_in_100_Pa_of_N2": {"ωB97M-V": -15.5, "PBE0-D3(BJ)": -13.9, "r²SCAN-D4": -13.0, "ωB97M(2)": -15.9, "CCSD(T)": -15.7}, "in_ωB97M-V": {"at_high_pressure": {"log10_per_s": -15.5, "Arrhenius_energy_kJ_per_mol": 355, "log10_of_the_prefactor_per_s": 16.9}, "log10_of_the_share_of_10_Pa_of_this_reactant_that_this_step_alone_would_split_at_equilibrium": -11.0}}}, {"reaction": "cyclo[C(CH3)CH2CH2CH2CH] → MeCpH + H2", "how": "an elimination", "products_less_the_molecule": {"enthalpy_at_298_K_kJ_per_mol": {"ωB97M-V": 107.3, "PBE0-D3(BJ)": 115.3, "r²SCAN-D4": 101.4, "ωB97M(2)": 107.7, "CCSD(T)": 103.4}, "agreement": "They agree on its sign, and span 14 kJ/mol, or 13% of ωB97M-V's.", "the_same_in_plane_waves": {"rev-vdW-DF2": 88.4, "r²SCAN+rVV10": 102.5, "optB88-vdW": 86.4, "RPBE": 81.7}, "PBE0-D3(BJ)_entropy_at_298_K_and_1_bar_J_per_mol_K": 116}, "saddle": "In 48 tries the learned potential found no saddle that joins these, which doesn't show that there is none. It has no rate."}], "these_channels_together": {"conditions": "10 Pa of the vapour in 100 Pa of N2. In ωB97M-V at 300 °C the fastest is cyclo[C(CH3)CH2CH2CH2CH] → cyclo[C(CH3)CHCH2CHCH] + H2, which has the rate of its saddle. It's for single molecules, with no oligomer counted.", "fastest_of_them_at_300_°C": "the same in every method", "log10_of_the_forward_rate_per_s": {"100 °C": {"ωB97M-V": -22.3, "PBE0-D3(BJ)": -20.2, "r²SCAN-D4": -18.3, "ωB97M(2)": -22.3, "CCSD(T)": -22.2}, "200 °C": {"ωB97M-V": -14.8, "PBE0-D3(BJ)": -13.2, "r²SCAN-D4": -11.7, "ωB97M(2)": -14.9, "CCSD(T)": -14.8}, "300 °C": {"ωB97M-V": -10.0, "PBE0-D3(BJ)": -8.7, "r²SCAN-D4": -7.4, "ωB97M(2)": -10.1, "CCSD(T)": -9.9}, "400 °C": {"ωB97M-V": -6.6, "PBE0-D3(BJ)": -5.5, "r²SCAN-D4": -4.4, "ωB97M(2)": -6.6, "CCSD(T)": -6.5}}, "spread_across_methods_in_powers_of_ten": {"100 °C": 4.0, "200 °C": 3.2, "300 °C": 2.6, "400 °C": 2.2}, "°C_at_which_the_forward_rate_reaches_0.01_per_s": {"ωB97M-V": 605, "PBE0-D3(BJ)": 555, "r²SCAN-D4": 510, "ωB97M(2)": 610, "CCSD(T)": 605}, "°C_at_which_cyclo[C(CH3)CH2CH2CH2CH] → cyclo[C(CH3)CHCH2CHCH] + H2_alone_would_split_1%_of_10_Pa_of_its_reactant_at_equilibrium": {"ωB97M-V": 120, "PBE0-D3(BJ)": 150, "r²SCAN-D4": 100, "ωB97M(2)": 120, "CCSD(T)": 105}}, "species": [{"species": "cyclo[C(CH3)CH2CH2CH2CH]", "spin_in_ωB97M-V": "singlet", "in_PBE0-D3(BJ)": {"bond_lengths_Å": {"C–H": [1.08, 1.09, 1.1], "C–C": [1.33, 1.49, 1.5, 1.53, 1.54]}, "dipole_moment_D": 0.27, "highest_filled_level_eV": -6.52, "orbital_gap_eV": 6.39, "zero_point_energy_kJ_per_mol": 380.3, "entropy_at_298_K_J_per_mol_K": 327, "atoms_Å": "C 0.000 0.000 0.000; H 1.094 -0.002 0.021; H -0.322 0.248 -1.012; H -0.322 0.805 0.669; C -0.544 -1.309 0.446; C -1.350 -2.123 -0.230; H -1.725 -1.922 -1.228; C -1.746 -3.332 0.564; H -1.687 -4.261 -0.007; H -2.786 -3.245 0.904; C -0.758 -3.304 1.742; H 0.087 -3.957 1.514; H -1.197 -3.658 2.675; C -0.265 -1.853 1.821; H -0.816 -1.270 2.570; H 0.792 -1.780 2.095"}}, {"species": "cyclo[C(CH3)CH2CH2CHCH]", "spin_in_ωB97M-V": "doublet", "in_PBE0-D3(BJ)": {"bond_lengths_Å": {"C–H": [1.08, 1.09, 1.1], "C–C": [1.38, 1.48, 1.5, 1.54]}, "atoms_Å": "C 0.000 0.000 0.000; H -0.805 -0.689 -0.283; H 0.223 -0.208 1.053; H -0.390 1.017 -0.066; C 1.195 -0.185 -0.853; C 1.811 0.752 -1.663; H 1.467 1.775 -1.769; C 2.908 0.224 -2.316; H 3.553 0.756 -3.001; C 3.090 -1.213 -1.936; H 4.068 -1.390 -1.476; H 3.047 -1.872 -2.810; C 1.933 -1.488 -0.951; H 2.296 -1.812 0.031; H 1.273 -2.289 -1.303"}}, {"species": "H", "spin_in_ωB97M-V": "doublet"}, {"species": "cyclo[C(CH3)CHCH2CH2CH]", "spin_in_ωB97M-V": "doublet", "in_PBE0-D3(BJ)": {"bond_lengths_Å": {"C–H": [1.08, 1.09, 1.1], "C–C": [1.38, 1.39, 1.49, 1.54]}, "atoms_Å": "C 0.000 0.000 0.000; H -0.493 0.005 -0.972; H -0.767 0.102 0.770; H 0.466 -0.979 0.135; C 1.013 1.093 0.100; C 1.719 1.423 1.250; H 1.612 0.932 2.209; C 2.657 2.557 0.995; H 3.697 2.279 1.198; H 2.447 3.414 1.645; C 2.435 2.898 -0.495; H 3.358 2.800 -1.078; H 2.106 3.934 -0.632; C 1.394 1.923 -0.938; H 0.994 1.881 -1.942"}}, {"species": "cyclo[C(CH3)CHCH2CHCH]", "spin_in_ωB97M-V": "singlet", "in_PBE0-D3(BJ)": {"bond_lengths_Å": {"C–H": [1.08, 1.09, 1.1], "C–C": [1.34, 1.47, 1.49]}, "atoms_Å": "C 0.000 0.000 0.000; H -0.160 -0.681 -0.841; H -0.927 0.545 0.177; H 0.763 0.718 -0.315; C 0.433 -0.742 1.215; C 1.644 -1.565 1.279; H 2.327 -1.705 0.451; C 1.762 -2.102 2.502; H 2.552 -2.753 2.850; C 0.610 -1.657 3.341; H 0.944 -1.113 4.233; H 0.024 -2.508 3.710; C -0.174 -0.792 2.413; H -1.092 -0.288 2.683"}}, {"species": "H2", "spin_in_ωB97M-V": "singlet", "in_PBE0-D3(BJ)": {"bond_lengths_Å": {"H–H": [0.74]}, "atoms_Å": "H 0.000 0.000 0.000; H -0.017 0.678 -0.309"}}, {"species": "MeCpH", "spin_in_ωB97M-V": "singlet", "in_PBE0-D3(BJ)": {"bond_lengths_Å": {"C–H": [1.08, 1.09, 1.1], "C–C": [1.34, 1.46, 1.49, 1.5]}, "atoms_Å": "C 0.000 0.000 0.000; H 0.407 -0.996 0.198; H -0.278 0.047 -1.053; H -0.915 0.088 0.594; C 0.977 1.064 0.345; C 1.505 2.003 -0.460; H 1.287 2.122 -1.514; C 2.424 2.844 0.300; H 2.981 3.674 -0.113; C 2.461 2.423 1.573; H 3.047 2.842 2.378; C 1.544 1.253 1.719; H 0.756 1.437 2.459; H 2.074 0.356 2.063"}}], "relaxed_again_in_plane_waves": {"method": "From the same search, relaxed in rev-vdW-DF2 with the spin held, and with vibrations by finite differences. Its entropy is harmonic, at 1 bar, with softer modes raised to 50 cm⁻¹.", "species": [{"species": "cyclo[C(CH3)CH2CH2CH2CH]", "in_rev-vdW-DF2": {"spin": "singlet", "entropy_at_298_K_J_per_mol_K": 323, "wavenumbers_cm⁻¹_(imaginary_as_negative)": "146 178 237 315 430 565 634 779 807 856 876 896 918 986 997 1014 1052 1115 1136 1190 1211 1243 1276 1282 1318 1365 1427 1430 1434 1439 1452 1659 2892 2896 2922 2944 2953 2962 2965 3003 3017 3081"}}]}, "notes_on_the_results": {"doubts": ["The total lacks cyclo[C(CH3)CH2CH2CH2CH] → MeCpH + H2, which has no rate but may be faster."]}, "run_times": ["search over shapes, conformers and spins, with the learned potential OrbMol-v2, 6 runs (2 to 16 atoms): 13 to 33 s each on 4 vCPUs (AMD EPYC).", "rev-vdW-DF2 relaxations and vibrations in plane waves, in the DFT code (16 atoms): 774 s on 8 vCPUs (AMD EPYC).", "single points in four functionals in plane waves, in the DFT code, 9 runs (1 to 16 atoms): 44 to 222 s each on 8 vCPUs (AMD EPYC).", "PBE0-D3(BJ) relaxations and vibrations, in the DFT code, 7 runs (1 to 16 atoms): 3 to 107 s each on 4 vCPUs (AMD EPYC).", "single points in four functionals, with PBE0's charges and bond orders, in the DFT code, 8 runs (1 to 16 atoms): 4 to 89 s each on 4 vCPUs (AMD EPYC).", "survey of the ways to fall apart, with the learned potential OrbMol-v2 (16 atoms): 55 s on 4 vCPUs (Intel Xeon).", "CCSD(T) in a triple-zeta basis, and MP2 in a quadruple-zeta one, in the DFT code, 6 runs (14 to 16 atoms): 33 to 311 s each on 16 vCPUs (AMD EPYC).", "CCSD(T) in a triple-zeta basis, and MP2 in a quadruple-zeta one, in the DFT code, 2 runs (1 to 2 atoms): 2 to 3 s each on 4 vCPUs (AMD EPYC).", "search for a saddle point, with the learned potential OrbMol-v2, 3 runs (16 atoms): 95 to 286 s each on 4 vCPUs (AMD EPYC).", "PBE0-D3(BJ) saddle search and vibrations, in the DFT code (16 atoms): 67 s on 4 vCPUs (AMD EPYC)."]}